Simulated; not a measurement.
{"formula": "K2Se5", "space_group": "C2/m", "property": "relaxed structure and formation energy", "method": {"name": "r²SCAN+rVV10", "program": "dft"}, "notes": ["A learned potential took the relaxation's first steps, and DFT finished it. No distortion of lower symmetry was looked for, except any that an order of spins or orbitals brings, so the crystal may be unstable against one.", "The hull is built from a list of measured and predicted phases of these elements, in the same method. Most of those were relaxed by a learned potential and then loosely by DFT, which in a few left the potential's cell as it was.", "A label such as Se1 counts that element's sites, in the structure's order.", "The formation energy is relative to bcc K and trigonal Se."], "caution": "Some of these results are doubtful; see the notes after them.", "structure": {"cell": {"a": 10.42, "b": 8.212, "c": 5.128, "beta": 116.08}, "sites": [["K", "4i", 0.3163, 0, 0.6427], ["Se", "2a", 0, 0, 0], ["Se", "8j", 0.0855, 0.2351, 0.7468]], "relaxed_in": "r²SCAN+rVV10", "before_relaxation": {"source": "a calculated one from the Alexandria database", "space_group": "C2/m", "cell": {"a": 10.552, "b": 8.483, "c": 5.258, "beta": 116.4}, "sites": [["K", "4i", 0.3137, 0, 0.6354], ["Se", "2a", 0, 0, 0], ["Se", "8j", 0.0826, 0.2298, 0.7471]]}}, "values": {"formation_energy_eV_per_atom": -0.697, "energy_above_hull_meV_per_atom": 0, "cohesive_energy_eV_per_atom": 2.89, "band_gap_eV": 0.89, "gap_is_direct": false, "least_direct_gap_eV": 1.31, "density_g_per_cm3": 3.99, "volume_Å3_per_atom": 28.15, "magnetic_order": "none", "dimensions_of_bonding": 3, "is_polar": false, "nearest_neighbours_Å": {"Se–Se": 2.37, "K–Se": 3.31}, "neighbours": {"K": "9 Se at 3.31 to 3.57 Å [2 more Se at 4.23 Å]", "Se1": "4 Se at 2.69 Å and 2 K at 3.49 Å", "Se2": "2 Se at 2.37 and 2.69 Å (105° apart) and 4 K (1 at 3.31, 2 at 3.40 and 1 at 3.57 Å)"}, "shortest_distances_of_other_pairs_Å": {"K–K": 3.97}, "lowest_mixture_of_other_formulas": [{"formula": "K2Se3", "space_group": "Cmc2_1", "share_of_atoms": 0.714, "formation_energy_eV_per_atom": -0.957, "structure_is_from": "the Materials Project"}, {"formula": "Se", "share_of_atoms": 0.286}], "energy_above_that_mixture_meV_per_atom": -13}, "notes_on_the_results": {"notes": ["Another structure of this formula, one from the Materials Project in space group P2_12_12_1, lies 8 meV per atom above the crystal.", "The relaxed crystal is itself among the listed phases, one from Alexandria.", "No moments survive from a start with parallel spins.", "The band gap is indirect, from Γ to a point near k = (1, 0.42, −0.5). The least direct gap lies at a point near k = (0.77, 0.44, −0.35). Here k is in the reciprocal axes of the conventional cell.", "At its size, the gap in r²SCAN+rVV10 is typically 20 to 40% too narrow, by our tests, and can be under half the real one."], "on_the_method": {"known_error": "On compounds with a large volume per atom in our tests, it missed measured formation enthalpies by 0.06 eV per atom and volumes by 1.7% on average. Its competing phases and elements may have used any of our builds. Put on one zero, their energies agreed within 0.13 meV per atom in nine of ten, but about one magnetic run in fifty ended in another state."}}, "run_times": {"relaxation_and_ground_state": ["The learned potential PET-MAD, first guess at the structure, which DFT may not use (7 atoms): 16 s on 4 vCPUs (AMD EPYC).", "r²SCAN+rVV10 single point, 2 runs (7 atoms): 14 s (45 k-points, spin-polarised) and 17 s (196 k-points) on 4 vCPUs (Intel Xeon).", "r²SCAN+rVV10 relaxation (7 atoms, 45 k-points, 8 steps): 22 s on 4 vCPUs (Intel Xeon).", "r²SCAN+rVV10 single point with band energies (7 atoms, 120 k-points, bands at 199 k-points): 6 s on 16 vCPUs (AMD EPYC).", "r²SCAN+rVV10 single point with band energies, 2 runs (7 atoms, 120 k-points): 14 s (bands at 33 k-points) and 15 s (bands at 17 k-points) on 4 vCPUs (Intel Xeon).", "Together these used 8.1 vCPU-minutes."]}}